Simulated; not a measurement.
{"formula": "AgZnIn2", "space_group": "R-3m", "property": "electric field gradients and quadrupole couplings", "method": {"name": "r²SCAN", "program": "dft", "known_error": "In our tests on 74 crystals, 83 quadrupole couplings of various elements lay typically 10% from the measured ones, and within 25% four times in five, though small ones can be far off."}, "notes": ["The gradients are for atoms at rest. Vzz is the tensor's principal value of largest size. A coupling is the size of eQVzz/h, for the isotope's tabulated quadrupole moment Q (Stone, IAEA, INDC(NDS)-0833, 2021).", "Spin–orbit coupling is left out, which can move the gradients at and beside In. In our tests it moved some heavy elements' by next to nothing, and Bi's in Bi₂Se₃ by over half."], "caution": "Some of these results are doubtful; see the notes after them.", "structure": {"cell": {"a": 3.285, "c": 26.438}, "sites": [["Ag", "3a", 0, 0, 0], ["Zn", "3b", 0, 0, 0.5], ["In", "6c", 0, 0, 0.2488]], "relaxed_in": "r²SCAN", "starting_structure": "a calculated one from the Alexandria database"}, "values": {"sites": {"Ag": {"Vzz_1e21_V_per_m2": -3.52, "asymmetry": 0.0}, "Zn": {"Vzz_1e21_V_per_m2": -4.09, "asymmetry": 0.0, "isotope": "67Zn", "quadrupole_coupling_size_MHz": 12.1, "highest_NQR_line_MHz": 3.62}, "In": {"Vzz_1e21_V_per_m2": -10.2, "asymmetry": 0.0, "Vzz_axis": "along c", "isotope": "115In", "quadrupole_coupling_size_MHz": 191, "highest_NQR_line_MHz": 31.8}}}, "ground_state": {"method": "r²SCAN", "program": "dft", "energy_above_hull_meV_per_atom": 98, "magnetic_order": "none"}, "notes_on_the_results": {"notes": ["By Löwdin's projections, In's p orbital along the axis of Vzz holds 1.03 electrons, and the two across it 0.68 each on average. These counts move charge from anions to cations, so they compare only between sites with like neighbours, and to about 0.03 electron. In our tests such counts followed large changes of a gradient, but not always those of about 10%.", "At Ag and Zn, a coarser mesh of k-points may change the gradient by up to a quarter, or by 0.04 × 10²¹ V/m² where it is small."]}, "run_times": {"this_property": ["r²SCAN single point with electric field gradients, 2 runs (4 atoms): 12 s (5,488 k-points) and 23 s (12,250 k-points) on 16 vCPUs (Intel Xeon).", "r²SCAN single point (4 atoms, 2,646 k-points): 26 s on 4 vCPUs (Intel Xeon).", "Together these used 11 vCPU-minutes."]}}